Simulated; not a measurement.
{"formula": "LaNiPtGa2", "space_group": "P4/nmm", "property": "plasma frequency and Fermi velocity", "method": {"name": "r²SCAN", "program": "The DFT code and BoltzTraP2 26.3.1", "known_error": "In our tests on 28 metals, its plasma frequencies missed the measured ones by 13% in the median and were mostly too high, most of all in the magnets Fe and FeSn, at 1.7 and 2.6 times the measured."}, "notes": ["BoltzTraP2 interpolated the bands from 276 irreducible k-points. The sums over the Fermi surface are at 300 K, without spin–orbit coupling. The plasma frequency is Drude's, unscreened. All electrons are taken to have one mean free path λ, which isn't calculated. Correlations that make electrons heavier are left out."], "caution": "The crystal's structure or ground state is in some doubt; see the notes after the results.", "values": {"plasma_frequency_eV": 3.9, "rms_fermi_velocity_1e5_m_per_s": 4.28, "resistivity_times_mean_free_path_1e-16_ohm_m2": 14.8, "lowest_plasma_frequency_eV": 2.57, "highest_plasma_frequency_eV": 4.42, "resistivity_times_mean_free_path_along_best_axis_1e-16_ohm_m2": 11.6, "resistivity_times_mean_free_path_along_worst_axis_1e-16_ohm_m2": 33.3}, "structure": {"origin_choice": 2, "cell": {"a": 4.181, "c": 10.377}, "sites": [["La", "2c", 0.25, 0.25, 0.263], ["Ni", "2c", 0.25, 0.25, 0.6258], ["Pt", "2a", 0.75, 0.25, 0], ["Ga", "2b", 0.75, 0.25, 0.5], ["Ga", "2c", 0.25, 0.25, 0.858]], "relaxed_in": "r²SCAN", "starting_structure": "a calculated one from the Open Quantum Materials Database"}, "ground_state": {"method": "r²SCAN", "program": "dft", "energy_above_hull_meV_per_atom": 43, "magnetic_order": "none"}, "notes_on_the_results": {"notes": ["The plasma frequency is 4.42 eV in the ab plane and 2.57 along c, with a root mean square of 3.90. On their own k-mesh, these sums have 0.58 states per eV and atom at the Fermi level.", "The resistivity times λ is 11.6 × 10⁻¹⁶ Ω m² in the ab plane and 33.3 along c, with a harmonic mean of 14.8.", "The remaining notes are on the crystal's structure and ground state.", "Another structure of this formula, one from OQMD in space group P4/nmm too but with its atoms arranged differently, lies 34 meV per atom below the crystal."]}, "run_times": {"this_property": ["r²SCAN single point with band energies (10 atoms, 256 k-points, bands at 50 k-points): 28 s on 4 vCPUs (Intel Xeon).", "r²SCAN single point with band energies, 4 runs (10 atoms, 256 k-points): from 14 s (bands at 320 k-points) to 23 s (bands at 126 k-points) on 16 vCPUs (Intel Xeon), summing to 74 s.", "BoltzTraP2, band interpolation and Boltzmann transport, 3 runs (10 atoms, 10 bands): from 4 s (50 irreducible k-points) to 5 s (276 irreducible k-points) on 4 vCPUs (AMD EPYC), summing to 13 s.", "Together these used 22 vCPU-minutes."]}}